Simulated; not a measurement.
{"property": "capture of carriers at a defect's level", "host": "zinc-blende GaAs", "formula": "GaAs", "space_group": "F-43m", "defect": "Ti on a site of Ga", "symbol": "Ti_Ga", "level": "(0/-1)", "series": ["Capture at the levels of Ti_Ga in zinc-blende GaAs", "Capture at the (0/-1) level of Ti_Ga in zinc-blende GaAs, alone and with a neighbouring defect", "Capture at the (0/-1) level of defects on a site of Ga in zinc-blende GaAs", "Capture at the (0/-1) level of Ti on a cation's site, in several hosts"], "method": "Every value is calculated by DFT, and not measured, in our plane-wave PAW DFT code. Each is under its method's name: the screened hybrid HSE06; DD-r²SCAN, which is r²SCAN with a share of 1/ε∞ = 0.086 of unscreened exact exchange; the middle-range hybrid HISS; or plain r²SCAN, whose gap is too narrow. The cell has 216 sites, on r²SCAN's lattice, with one mean-value k-point and smooth cutoffs centred on 330 eV (HSE06 and HISS) and 360 eV (DD-r²SCAN and r²SCAN). The defect's runs and the band edges take large frozen cores for As. Each charge's start came from a search of many sites, shapes and spins in r²SCAN and HSE06. HSE06 relaxed those starts. To find two states that a downhill path joins, one charge's structure is then given the other charge and relaxed. Each method relaxed both states at those spins, and followed each along the line through the minima, with closed shells kept unpolarised. Lower electronic states were searched for at both minima's structures, and not at the other points. The points take a looser SCF tolerance than the default, which moved a test's energy by under 0.2 meV. Where the carrier leaves its orbital on the defect, the difference of the two curves is extended as a straight line. Levels have Kumagai and Oba's correction (Phys. Rev. B 89, 195205), and count from that method's own band edges. The ions beyond the cell are added, as a second vibration that a point charge displaces, to the relaxation energies, Huang–Rhys factors, light, barriers and cross-sections. Cross-sections follow Alkauskas, Yan and Van de Walle (Phys. Rev. B 90, 075202), on each method's anharmonic curves. All take HSE06's electron–phonon coupling with the bands within 26 meV of the edge, uncorrected for the cell's charge, and a point charge's Sommerfeld factor at HSE06's harmonic mean mass. That analysis is by our own code. There is no spin–orbit coupling, dispersion term, vibrational entropy or narrowing of the gap by vibrations.", "lab_check": {"result": "This kind missed most of the marks that were set before it was compared with measurements. Only its levels passed. The figures are HSE06's, mostly for Si, Ge and GaN, and no gate oxide or silicon nitride was checked.", "levels": "Passed in HSE06 and DD-r²SCAN, and missed in the other two. 55 of 57 were found, and missed by 0.13 eV on average (10% of the gap), and by up to 0.67. DD-r²SCAN's missed by 0.13, HISS's by 0.18 and r²SCAN's by 0.28. Differences within a host missed by 0.14 eV, which is 90% of their mean size, though those over 0.2 eV had the right sign in 93% of pairs. The only three in oxides (Ga₂O₃ and ZnO) were all about 0.4 eV too shallow (34 to 71% of their depth). HSE06's gaps of GaN and AlN are 8% too narrow, and the other hybrids' 5 to 16% too wide. Oxides' gaps may be further off.", "relaxation_energies": "Missed. 20 were too large by 0.17 eV on average (53% of the measured mean), as an offset and not a factor, and the other hybrids' were larger still. In GaN about 0.07 eV of that comes from how the measured ones are defined. Changes within a host were good to 28%, and those over 0.1 eV had the right sign in 96% of pairs. Ten phonon energies were 37% too low, largely as they leave out the ions beyond the cell.", "light": "Missed. All 16 energies were too low, by 0.45 eV on average (17%; DD-r²SCAN's missed by 12% and HISS's by 11%) and by up to 1.3 in ZnO, though changes over 0.2 eV within a host all had the right sign. Ten widths in GaN were within 11% on average, but their order was unreliable.", "cross_sections": "Missed badly. 30 of 44 got a value. The 16 that release under three times their relaxation energy were off by a median factor of 10, and by up to 10⁵. The other 14 were off by a median factor of about 6,000, and by up to 10¹⁰ or more, nearly all too low, as were all 7 at attractive centres.", "barriers": "Missed. The cross-sections' own had a value for only 11, which missed by 0.02 eV on average, or as much as their size. Of the 16 classical barriers on the curves, 8 were under 0.1 eV, and the rest were 0.12 to 2.3 eV. So a high barrier or a small cross-section here doesn't show that the real capture is slow."}, "known_error": "A random sample, of 69 levels of 25 defects, was repeated in HSE06 in a cell about twice as large, at one k-point. In gaps over 2 eV the levels moved by 0.3% of the gap on average, the relaxation energies by 1.5% of their mean and the barriers by 5% of theirs. In narrower gaps those were 1.3%, 7% and 27%, the last mostly in a few cases. Cross-sections typically moved under twofold, but at worst by over 10⁵ (in Ge). By the later, fuller set of those repeats, about one in nine distances between the minima, and one in seven Huang–Rhys factors, moved by 10% or more. Searching 26 crossings in all coordinates changed their barriers by about 20% of their mean, and lowered 5 by over 0.1 eV. In a small cell, VASP's HSE06 repeated 172 sums of the two relaxation energies to 0.3% of their mean in the wider gaps, and to 0.5% in the narrower. In one more it ended in another electronic state, and was 55% higher. A barrier that rests on an extended curve is rough. Searching 47 defects again, with three times the random moves, found a state that was over 0.1 eV lower at 5 of their 154 stable charges (3%), all in oxides.", "definitions": "Q is the mass-weighted distance along the straight line from the higher charge's minimum (x = 0) to the lower's (x = 1). A charge's relaxation energy is its energy at the other's structure above its own minimum. Its phonon energy is from the cell's curvature along Q about that minimum, and its Huang–Rhys factor counts the phonons in its relaxation. A barrier on the curves is the least classical energy at which the two states meet, with the carrier at its band's edge. Tunnelling or a crossing off the line can make a real activation energy far lower, and a repulsive centre's field adds to it. Marcus's is (released − λ)²/4λ, for the mean relaxation energy λ, where the two are within twofold. A capture is inverted if it releases more than the final charge's relaxation energy. Light's energies are vertical ones, between the level and that band's edge. They're given where they lie in the gap and both charges keep the carrier on the defect, and don't show that it glows. A width is at half height, for a Gaussian. It takes one vibration along the line for all those in the cell, and so is narrower than they would give wherever soft and stiff ones both take part. A cross-section is for direct capture by many phonons alone, into one final structure, and is the coefficient over √(3kT/m), with the density-of-states mass. It leaves out capture through excited or hydrogen-like states, other vibrations, Auger capture and light, so a real one can be far larger. The carrier is taken to be in its band, though many oxides trap holes by themselves. A host's atom between the sites, with an empty site beside it, has sometimes just swung aside by about 1 Å, with its bonds whole. A small v is a vacancy.", "notes_with_values_in_HSE06_unless_they_name_another_method": ["Some of these results are doubtful; see the notes after them."], "band_gap_eV": {"HSE06": 1.35, "DD-r²SCAN": 1.35, "HISS": 1.72, "r²SCAN": 0.96}, "level_above_valence_band_eV": {"HSE06": 1.16, "DD-r²SCAN": 1.14, "HISS": 1.18, "r²SCAN": 0.99}, "distance_between_the_minima_u½Å": {"HSE06": 1.28, "DD-r²SCAN": 1.25, "HISS": 1.38, "r²SCAN": 1.16}, "longest_move_of_an_atom_Å": {"HSE06": 0.04, "DD-r²SCAN": 0.04, "HISS": 0.04, "r²SCAN": 0.03}, "part_of_each_relaxation_energy_from_ions_beyond_the_cell_eV": 0.01, "states": [{"charge": 0, "net_spin_μB": 1, "structure_in_HSE06": "One Ti lies on a 4-fold site of Ga, with 4 As at 2.51 to 2.52 Å.", "relaxation_energy_eV": {"HSE06": 0.09, "DD-r²SCAN": 0.08, "HISS": 0.11, "r²SCAN": 0.07}, "phonon_energy_meV": {"HSE06": 19, "DD-r²SCAN": 19, "HISS": 20, "r²SCAN": 18}, "Huang_Rhys_factor": {"HSE06": 4.2, "DD-r²SCAN": 4.0, "HISS": 5.1, "r²SCAN": 3.4}}, {"charge": -1, "net_spin_μB": 2, "structure_in_HSE06": "One Ti lies on a 4-fold site of Ga, with 4 As at 2.54 Å.", "relaxation_energy_eV": {"HSE06": 0.09, "DD-r²SCAN": 0.08, "HISS": 0.11, "r²SCAN": 0.07}, "phonon_energy_meV": {"HSE06": 19, "DD-r²SCAN": 19, "HISS": 20, "r²SCAN": 19}, "Huang_Rhys_factor": {"HSE06": 4.1, "DD-r²SCAN": 3.9, "HISS": 5.0, "r²SCAN": 3.4}}], "electron_capture": {"reaction": "Ti_Ga(0) + e⁻ → Ti_Ga(-1)", "centre": "neutral", "energy_released_eV": {"HSE06": 0.19, "DD-r²SCAN": 0.21, "HISS": 0.54, "r²SCAN": -0.03}, "barrier_on_the_curves_eV": {"HSE06": 0.03, "DD-r²SCAN": 0.05, "HISS": 0.47, "r²SCAN": 0.04}, "Marcus's_barrier_eV": {"HSE06": 0.03, "DD-r²SCAN": 0.05, "HISS": 0.42, "r²SCAN": 0.04}, "emitted_light_eV": {"HSE06": 0.11, "DD-r²SCAN": 0.13, "HISS": 0.43}, "its_width_at_0_K_eV": {"DD-r²SCAN": 0.1, "HISS": 0.11}, "absorbed_light_that_frees_the_carrier_eV": {"HSE06": 0.28, "DD-r²SCAN": 0.29, "HISS": 0.65}, "direct_multiphonon_cross_section_at_300_K_cm²": {"HSE06": 4.9e-18, "DD-r²SCAN": 4e-18, "HISS": 3.8e-22, "r²SCAN": 5.2e-18}, "its_range_among_the_hybrids_in_decades": 4.1, "in_HSE06": {"coupling_eV_per_u½Å": 0.002, "coupling_taken_at": "Ti_Ga(0)", "Sommerfeld_factor_at_300_K": 1.0, "coefficient_at_300_K_cm³_per_s": 2.3e-10, "cross_section_cm²": {"150 K": 3.7e-18, "450 K": 5.2e-18}, "its_activation_energy_near_300_K_eV": 0.01}}, "hole_capture": {"reaction": "Ti_Ga(-1) + h⁺ → Ti_Ga(0)", "centre": "attractive", "energy_released_eV": {"HSE06": 1.16, "DD-r²SCAN": 1.14, "HISS": 1.18, "r²SCAN": 0.99}, "barrier_rests_on_an_extended_curve_in": "HSE06, DD-r²SCAN and HISS", "barrier_on_the_curves_eV": {"HSE06": "over 2.5", "DD-r²SCAN": "over 2.5", "HISS": "over 2.5", "r²SCAN": "over 2.5"}, "Marcus's_barrier_eV": {"HSE06": "over 2.5", "DD-r²SCAN": "over 2.5", "HISS": "over 2.5", "r²SCAN": "over 2.5"}, "emitted_light_eV": {"HSE06": 1.07, "DD-r²SCAN": 1.05, "HISS": 1.07, "r²SCAN": 0.92}, "its_width_at_0_K_eV": {"HSE06": 0.1, "DD-r²SCAN": 0.1, "HISS": 0.12, "r²SCAN": 0.09}, "absorbed_light_that_frees_the_carrier_eV": {"HSE06": 1.24, "DD-r²SCAN": 1.22, "HISS": 1.29}, "doubts_on_the_cross_section": "In HSE06 the capture releases over three times its relaxation energy, where one vibration gives far too little, and other routes usually take over. The coupling along the line is very weak, as it is where symmetry forbids it, so other vibrations, or a band just past the edge, may carry the capture. An attractive centre often captures much faster through its hydrogen-like states.", "direct_multiphonon_cross_section_at_300_K_cm²": {"HSE06": "under 1e-24", "DD-r²SCAN": "under 1e-24", "HISS": "under 1e-24", "r²SCAN": "under 1e-24"}, "in_HSE06": {"coupling_eV_per_u½Å": 0.0002, "coupling_taken_at": "Ti_Ga(0)", "Sommerfeld_factor_at_300_K": 4.5}}, "agreement_between_methods": {"the_level_lies": {"in the gap's upper half": "HSE06, DD-r²SCAN and HISS", "outside the gap": "r²SCAN"}, "the_lower_barrier_on_the_curves_is": {"the electron's": "HSE06, DD-r²SCAN, HISS and r²SCAN"}, "the_electron's_capture_is": {"inverted": "HSE06, DD-r²SCAN and HISS", "not inverted": "r²SCAN"}, "the_hole's_capture_is": {"inverted": "HSE06, DD-r²SCAN, HISS and r²SCAN"}, "range_of_λ_among_the_hybrids_as_percent_of_its_mean": 29}, "atoms_in_HSE06": {"orbital_that_takes_the_carrier": "By Löwdin's projections at x = 0.5 and one k-point, which can make like atoms differ, it has 83% on Ti1 (mostly d), and 1% on the half of the atoms that is furthest from the defect.", "bonds_and_near_distances_that_change_most_Å_from_0_to_-1": ["As1–Ga1 2.462 → 2.426", "Ga4–As4 2.461 → 2.425", "Ga2–As2 2.460 → 2.424", "Ga3–As3 2.460 → 2.425", "Ga7–As4 2.448 → 2.425", "Ga5–As3 2.448 → 2.425"], "columns": "atom | place at x = 0, in Å from the defect's middle | move to x = 1, in Å | moments at x = 0 and 1, in μB | Bader charges likewise", "nearest_atoms": ["Ti1 | 0.00 0.00 0.00 | -0.01 0.00 -0.01 | 0.92 1.60 | 1.50 1.28", "As1 | 1.44 -1.44 -1.48 | 0.02 -0.02 0.01 | 0.01 0.04 | -0.99 -0.98", "As2 | -1.45 -1.44 1.46 | -0.02 -0.02 0.00 | 0.01 0.04 | -0.99 -0.97", "As3 | 1.44 1.45 1.46 | 0.02 0.02 -0.01 | 0.01 0.04 | -0.99 -0.97", "As4 | -1.45 1.45 -1.47 | -0.03 0.03 0.00 | 0.01 0.04 | -1.00 -0.98", "Ga1 | 2.83 -2.83 -0.01 | 0.01 -0.01 -0.03 | 0.00 0.01 | 0.81 0.81", "Ga2 | -2.85 -2.83 0.00 | -0.01 -0.01 0.03 | 0.00 0.01 | 0.81 0.81", "Ga3 | 2.83 2.85 0.00 | 0.01 0.01 0.03 | 0.00 0.01 | 0.81 0.81", "Ga4 | -2.85 2.85 -0.01 | -0.01 0.01 -0.02 | 0.00 0.01 | 0.82 0.81", "Ga5 | 0.00 2.86 2.85 | 0.03 -0.01 -0.01 | 0.01 0.01 | 0.81 0.81", "Ga6 | 2.85 0.00 -2.87 | -0.01 -0.03 0.02 | 0.01 0.01 | 0.81 0.81", "Ga7 | -0.01 2.86 -2.86 | -0.02 -0.01 0.01 | 0.01 0.01 | 0.81 0.81"]}, "curves_in_HSE06": {"columns": "x | Q in u½Å | the cell's energy in eV above its own minimum, of Ti_Ga(0) | of Ti_Ga(-1). Brackets mark a point that the curve leaves out, as one charge's electrons are changing their state there or before it, and a dash one that wasn't obtained.", "points": ["-6.37 | -8.17 | 2.588 | 3.412", "-4.60 | -5.90 | 1.390 | 2.040", "-2.96 | -3.80 | 0.590 | 1.052", "-1.40 | -1.80 | 0.136 | 0.398", "0.00 | 0.00 | 0.000 | 0.071", "0.25 | 0.32 | 0.004 | 0.040", "0.50 | 0.64 | 0.018 | 0.018", "0.75 | 0.96 | 0.040 | 0.005", "1.00 | 1.28 | 0.072 | 0.000", "2.40 | 3.07 | 0.423 | 0.145", "3.83 | 4.91 | 1.106 | 0.611", "5.24 | 6.72 | (2.048) | 1.412", "6.68 | 8.56 | – | 2.614"]}, "host_crystal": {"primitive_cell_Å": ["2.8340 -2.8341 0.0000", "-2.8340 0.0000 -2.8340", "2.8340 2.8341 0.0000"], "supercell_matrix": [[3, 6, 3], [3, 0, 3], [3, 0, -3]], "nearest_image_Å": 17, "means_over_directions_in_r²SCAN": {"optical_permittivity": 11.67, "static_permittivity": 13.6, "mean_longitudinal_optical_phonon_meV": 36}, "masses_of_one_band_and_valley_in_HSE06": {"electron": {"density_of_states": 0.061, "harmonic_mean": 0.061}, "hole": {"density_of_states": 0.58, "harmonic_mean": 0.13}}}, "notes_on_the_results": {"notes_with_values_in_HSE06_unless_they_name_another_method": ["In r²SCAN the level lies outside the gap, so one of the two charges would give up its carrier to a band.", "In this host bonds that should be equal can come out slightly unequal. "]}, "run_times": ["HSE06 relaxation and search for lower electronic states in our DFT code, 3 runs (216 atoms): 37 to 83 s each on one H100.", "HSE06 in our DFT code: both charges' relaxations, the points of both curves, and the searches for lower electronic states (216 atoms): 476 s on one H100.", "HSE06 relaxation of the perfect supercell, and band edges in the primitive cell, in our DFT code (216 atoms): 11 s on one H200.", "HSE06 electron–phonon couplings with the band edges in our DFT code (216 atoms): 205 s on one H100.", "DD-r²SCAN in our DFT code: both charges' relaxations, the points of both curves, and the searches for lower electronic states (216 atoms): 529 s on one H100.", "DD-r²SCAN relaxation of the perfect supercell, and band edges in the primitive cell, in our DFT code (216 atoms): 17 s on one H100.", "HISS in our DFT code: both charges' relaxations, the points of both curves, and the searches for lower electronic states (216 atoms): 545 s on one H100.", "HISS relaxation of the perfect supercell, and band edges in the primitive cell, in our DFT code (216 atoms): 22 s on one H200.", "r²SCAN in our DFT code: both charges' relaxations, the points of both curves, and the searches for lower electronic states (216 atoms): 2,648 s on 32 vCPUs (AMD EPYC).", "r²SCAN relaxation of the perfect supercell, and band edges in the primitive cell, in our DFT code (216 atoms): 34 s on 32 vCPUs (AMD EPYC)."]}